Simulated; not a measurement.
{"formula": "SrBe2F6", "space_group": "C2/c", "property": "relaxed structure and formation energy", "method": {"name": "r²SCAN", "program": "dft", "known_error": "On oxides and halides in our tests, it missed measured formation enthalpies by 0.07 eV per atom and volumes by 1% on average. Its competing phases and elements may have used any of our builds. Put on one zero, their energies agreed within 0.13 meV per atom in nine of ten, but about one magnetic run in fifty ended in another state."}, "notes": ["A learned potential took the relaxation's first steps, and DFT finished it. No distortion of lower symmetry was looked for, except any that an order of spins or orbitals brings, so the crystal may be unstable against one.", "The hull is built from a list of measured and predicted phases of these elements, in the same method. Most of those were relaxed by a learned potential and then loosely by DFT, which in a few left the potential's cell as it was.", "A label such as F1 counts that element's sites, in the structure's order.", "The formation energy is relative to fcc Sr (ferromagnetic in r²SCAN, unlike the real metal; the moments lower that metal by about 8 meV per Sr atom), hcp Be and F₂ molecules.", "Our list of phases has no other structure of this formula, so none was compared.", "The gap of a halide in r²SCAN is typically 25 to 35% too narrow, by our tests."], "caution": "Some of these results are doubtful; see the notes after them.", "structure": {"cell": {"a": 11.274, "b": 9.219, "c": 4.852, "beta": 125.36}, "sites": [["Sr", "4e", 0, 0.1854, 0.25], ["Be", "8f", 0.1974, 0.4326, 0.0198], ["F", "8f", 0.139, 0.0431, 0.7749], ["F", "8f", 0.1329, 0.4386, 0.628], ["F", "8f", 0.1582, 0.2947, 0.1161]], "relaxed_in": "r²SCAN", "before_relaxation": {"source": "a calculated one from the Alexandria database", "space_group": "C2/c", "cell": {"a": 10.471, "b": 10.366, "c": 5.167, "beta": 108.46}, "sites": [["Sr", "4e", 0, 0.1444, 0.25], ["Be", "8f", 0.21, 0.4278, 0.1877], ["F", "8f", 0.1306, 0.0622, 0.7039], ["F", "8f", 0.1587, 0.4887, 0.894], ["F", "8f", 0.1606, 0.2896, 0.1888]]}}, "values": {"formation_energy_eV_per_atom": -3.731, "energy_above_hull_meV_per_atom": 55, "cohesive_energy_eV_per_atom": 5.36, "band_gap_eV": 8.24, "gap_is_direct": false, "least_direct_gap_eV": 8.3, "density_g_per_cm3": 3.55, "volume_Å3_per_atom": 11.42, "magnetic_order": "none", "dimensions_of_bonding": 3, "is_polar": false, "nearest_neighbours_Å": {"Be–F": 1.51, "Sr–F": 2.44}, "neighbours": {"Sr": "8 F at 2.44 to 2.81 Å [2 more F at 3.26 Å]", "Be": "4 F at 1.51 to 1.63 Å [BeF₄ tetrahedron, angles 104 to 113°]", "F1": "1 Be at 1.52 Å and 2 Sr at 2.46 and 2.59 Å", "F2": "2 Be at 1.60 and 1.63 Å (115° apart) and 1 Sr at 2.81 Å", "F3": "1 Be at 1.51 Å and 1 Sr at 2.44 Å"}, "shortest_distances_of_other_pairs_Å": {"Be–Be": 2.73, "Sr–Be": 3.37}, "lowest_mixture_of_other_formulas": [{"formula": "SrBeF4", "space_group": "P2_1/c", "share_of_atoms": 0.667, "formation_energy_eV_per_atom": -3.927, "structure_is_by_analogy": true}, {"formula": "BeF2", "space_group": "P3_121", "share_of_atoms": 0.333, "formation_energy_eV_per_atom": -3.503, "structure_is_from": "the Materials Project"}], "energy_above_that_mixture_meV_per_atom": 55}, "notes_on_the_results": {"notes": ["The crystal's relaxation moved far from the starting structure.", "Through its 8 F, Sr shares edges with 2 Sr, and corners with 10 Be. Through its 4 F, Be shares corners with 5 Sr and 2 Be (Be–F–Be 115°).", "No moments survive from a start with parallel spins.", "The band gap is indirect, from the zone-boundary point k = (0, 1, 0) to Γ. The least direct gap lies at Γ. Here k is in the reciprocal axes of the conventional cell."]}, "run_times": {"relaxation_and_ground_state": ["The learned potential PET-MAD, first guess at the structure, which DFT may not use (18 atoms): 14 s on 4 vCPUs (Intel Xeon).", "r²SCAN single point (18 atoms, 40 k-points, spin-polarised): 23 s on 4 vCPUs (Intel Xeon).", "r²SCAN single point (18 atoms, 196 k-points): 10 s on 16 vCPUs (Intel Xeon).", "r²SCAN relaxation, 2 runs (18 atoms): 4 s (48 k-points, 2 steps) and 10 s (40 k-points, 12 steps) on 16 vCPUs (Intel Xeon).", "r²SCAN single point with band energies (18 atoms, 48 k-points, bands at 106 k-points): 9 s on 16 vCPUs (Intel Xeon).", "r²SCAN single point with band energies (18 atoms, 48 k-points, bands at 10 k-points): 12 s on 4 vCPUs (Intel Xeon).", "Together these used 12 vCPU-minutes."]}}